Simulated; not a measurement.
{"fragment": "W(cyclo[CCHCHCHCH])Cp", "formula": "WC10H9", "abbreviations": {"Cp": "cyclopentadienyl, C5H5"}, "face": "W(110)", "about": "Part of a network of reactions for the thermal atomic layer deposition of W on itself. The slab was cut from the crystal at rev-vdW-DF2's lattice (a = 3.172 Å), and is 6.7 Å thick, with its lowest 50% of atoms held. In rev-vdW-DF2's tests of this slab with Cl, CO and an adatom, a finer k-mesh than the energies' moved an energy of adsorption by up to 0.04 eV (2.1%), a wider cell (where the site was the same) by 0.010 eV (0.5%), and more held layers by 0.02 eV (0.8%), where the percentages are of those energies' mean size.", "method": "Plane-wave PAW DFT. rev-vdW-DF2 made the structures and vibrations, from starts that learned potentials proposed, and r²SCAN+rVV10, optB88-vdW and RPBE are single points on those structures. optB88-vdW is close kin to rev-vdW-DF2, so their agreement shows little, and RPBE has no dispersion, so it binds large fragments too weakly. A star marks what is adsorbed. Each fragment is alone in its cell on a clean face, where a film that grows is crowded and rough. Energies are electronic, with no zero-point energy unless they say so. The slab is W100, with its lowest 50 atoms held, in a cell of 1.78 nm² by 25 Å, with a dipole correction. Its k-mesh is 2×2 shifted for structures and 3×3 shifted for energies, which are extrapolated from a Gaussian smearing of 0.2 eV. Each energy had a search for lower electronic states. rev-vdW-DF2's also tested for a magnet, and the other methods have spin only where it found one. Free molecules and solids were relaxed in rev-vdW-DF2 too, in cells and meshes of their own, and each method has one cutoff for them and the slab. Atoms count as bonded within 1.22 times the sum of their covalent radii plus 0.1 Å, and hollows of different stacking aren't told apart. Wavenumbers are with the slab held still, so by the reduced mass the stretch of a bond to one of its atoms is too low, by up to about half where that atom is much the lighter.", "search": "The learned potential PET-MAD relaxed 112 starts, which were made by docking it at random sites. It then tried 96 changes to the lowest. Another learned potential relaxed 144 more starts. DFT relaxed 4 of the proposed structures.", "known_errors": ["Against 9 binding energies of H, O and small molecules on Ru, Rh and Ir, derived from measurements, the mean absolute error was 0.33 eV (29% of the mean size) in rev-vdW-DF2, 0.49 (43%) in r²SCAN+rVV10, 0.33 (29%) in optB88-vdW and 0.29 (25%) in RPBE. In rev-vdW-DF2, all of them were too strong. RPBE's error is mostly that of NH₃ and two alkanes, which it binds too weakly or not at all. In rev-vdW-DF2, 7 differences between them of over 0.2 eV (0.61 on average) were 25% off, and 100% had the right sign. So rev-vdW-DF2 missed our pass mark (0.2 eV and 25%, with differences under 50% off and 85% right in sign). Trends between faces are barely tested. No measured case had a halogen, a precursor or a large ligand, or was on Mo or a compound.", "In all 26 whole reactions that were checked against tabulated enthalpies (of metal halides, carbonyls and RuO₄), all four methods put the way from the gaseous precursor to the film too far uphill, by a mean 1.6 to 1.9 eV a molecule (47% to 57% of the mean size). Their spread doesn't show this error, and how it's shared among the steps is unknown.", "A random 75 early fragments were searched again, about three times as hard and from another seed. In rev-vdW-DF2 that found a state over 0.1 eV lower (3% of a mean formation energy) in 6 of them, by at most 0.8 eV. The larger ones among them had had about 50 to 65 starts on PET-MAD, where later ones have 112."], "first_starts_that_became_something_else_on_PET-MAD": {"W(cyclo[CCCHCHCH])(Cp)* + H*": 8, "WH(cyclo[CCCHCHCH])(Cp)*": 3, "W(cyclo[CCHCHCHCH])2* + H*": 2, "W([CH]1[CH][CH][C]([CH]2[CH][CH][CH][CH]2)[CH]1)*": 2, "others": 5}, "formation_energy_eV": {"reaction": "W(solid) + 10 CH4(g) → W(cyclo[CCHCHCHCH])(Cp)* + 15.5 H2(g)", "rev-vdW-DF2": 8.27, "r²SCAN+rVV10": 9.36, "optB88-vdW": 8.37, "RPBE": 11.37, "range": "3.10 eV, 33% of their mean size (1.09 eV without RPBE)", "signs": "agree"}, "in_rev-vdW-DF2": {"bonded": "W to 4 W; C to 1 W (×3); C to 2 W (×2)", "bonds_to_the_slab_Å": {"W1–W(s)": [2.61, 2.62, 2.78, 3.17], "C12–W(s)": [2.14], "C13–W(s)": [2.42, 2.53], "C15–W(s)": [2.37], "C17–W(s)": [2.27], "C19–W(s)": [2.5, 2.63]}, "own_bonds_Å": {"W1–C2": 2.38, "W1–C4": 2.38, "C2–C4": 1.43, "W1–C6": 2.37, "C4–C6": 1.42, "W1–C8": 2.37, "C6–C8": 1.43, "W1–C10": 2.38, "C2–C10": 1.43, "C8–C10": 1.42, "W1–C12": 2.15, "C12–C13": 1.48, "C13–C15": 1.49, "C15–C17": 1.5, "C12–C19": 1.47, "C17–C19": 1.46}, "bader_charge_e": -0.95, "bader_charges_e": {"W1": 0.74, "C2": -0.2, "C4": -0.13, "C6": -0.13, "C8": -0.13, "C10": -0.13, "C12": -0.52, "C13": -0.26, "C15": -0.26, "C17": -0.23, "C19": -0.21}, "work_function_eV": {"clean": 5.04, "with_it": 4.27}, "d_band_centre_of_the_bonded_atoms_when_clean_eV": 0.01, "largest_move_of_a_slab_atom_Å": 0.1, "wavenumbers_cm-1": "58 59 68 80 96 112 146 210 233 237 264 288 307 322 411 543 571 575 629 708 738 768 776 782 787 809 817 820 842 862 867 891 905 926 971 973 987 1010 1030 1046 1097 1102 1178 1200 1227 1257 1272 1338 1344 1398 1401 2935 2997 3028 3045 3074 3135 3143 3150 3155", "poses_and_their_eV_above_it_on_the_structures_mesh": [["W to 4 W; C to 1 W (×3); C to 2 W (×2)", 0.0], ["W to 4 W; C to 2 W (×3); C to 1 W (×2)", 0.36]], "structure_Å": "W1 0.00 0.00 2.06; C2 -1.78 1.27 3.00; H3 -2.56 1.82 2.46; C4 -0.55 1.82 3.49; H5 -0.19 2.83 3.29; C6 0.08 0.83 4.28; H7 1.05 0.93 4.78; C8 -0.74 -0.34 4.29; H9 -0.52 -1.28 4.78; C10 -1.90 -0.07 3.49; H11 -2.72 -0.75 3.31; C12 1.79 -1.17 2.23; C13 1.95 -2.64 2.11; H14 1.18 -3.30 2.51; C15 3.39 -3.01 2.14; H16 3.71 -3.85 2.78; C17 4.15 -1.73 2.20; H18 5.05 -1.64 2.81; C19 3.16 -0.66 2.16; H20 3.40 0.37 2.48; W(s) 0.72 1.50 0.04; W(s) 1.60 -1.13 0.10; W(s) -2.02 1.43 0.08; W(s) -1.17 -1.18 0.04; W(s) 2.55 -3.73 0.04; W(s) 4.40 -1.11 0.03"}, "notes_on_the_results": {"doubts": ["It has a ring that lies on the slab, and holds its W by only one carbon, so it's well on the way to splitting."]}, "run_times": ["a search for a fragment's poses with the learned potential PET-MAD (120 atoms): 1,032 s on 16 vCPUs (AMD EPYC).", "relaxations with a learned potential, and not DFT (120 atoms): 45 s on one shared H100.", "rev-vdW-DF2 relaxation of a slab, 5 runs (100 to 120 atoms): 89 to 1,008 s each on 16 vCPUs (AMD EPYC).", "rev-vdW-DF2 single point on a slab, with a search for lower electronic states, 3 runs (100 to 120 atoms): 66 to 1,211 s each on 16 vCPUs (AMD EPYC, Intel Xeon).", "r²SCAN+rVV10 single point on a slab, with a search for lower electronic states, 2 runs (100 to 120 atoms): 385 to 429 s each on 16 vCPUs (AMD EPYC, Intel Xeon).", "optB88-vdW single point on a slab, with a search for lower electronic states, 2 runs (100 to 120 atoms): 130 to 422 s each on 16 vCPUs (AMD EPYC, Intel Xeon).", "RPBE single point on a slab, with a search for lower electronic states, 2 runs (100 to 120 atoms): 109 to 159 s each on 16 vCPUs (AMD EPYC, Intel Xeon).", "rev-vdW-DF2 force constants of an adsorbate by finite differences in the DFT code, 4 runs (120 atoms): 1,049 to 4,431 s each on 16 vCPUs (AMD EPYC, Intel Xeon)."]}